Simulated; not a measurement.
{"material": "amorphous La₂Si₂O₇", "defect": "N in place of O", "method": "These results are calculated by density functional theory, in the hybrid HSE06 unless a key names another functional. The film is modelled by 6 periodic cells, with no surface, which were chosen from 8 for a low energy, a wide gap and few dangling bonds. First the learned potential PET-MAD-S 1.6 quenched them from the melt at about 70 K/ps, with springs to keep hot anions from pairing. r²SCAN then aged each by keeping whichever of over 100 local disturbances lowered it, and r²SCAN+rVV10 relaxed it to zero stress. Plain r²SCAN then relaxed its atoms once more. Each site is a random O atom of a cell. The film only relaxes about the defect, and isn't melted or annealed with it, so an impurity that was there during growth may be bonded otherwise. Our plane-wave PAW DFT code relaxed each charge at fixed volume and spin, first in r²SCAN (500 eV) from distorted starts and from the neighbouring charges' structures, and then in HSE06 (450 eV) from the best of those, at Γ. Spin–orbit coupling and zero-point motion are left out. Charged cells have Kumagai and Oba's correction, and vertical levels that of Gake et al., both in our own code, with the film's dielectric constants from perturbation theory in r²SCAN, at Γ in one to three of its cells.", "known_error": "In our tests, mostly on vacancies, H and main-group guests in oxides and nitrides, a site's thermodynamic level in HSE06 moved by 0.05 eV in VASP at the same structures (root mean square), by 0.2 in a cell four times as large, and by 0.2 with 60% more starts, which moved a mean of six sites by 0.1. Most hardly moved, and a few by 1 eV or more. Those starts moved HSE06's vertical levels by 0.4 eV, and formation energies in both HSE06 and r²SCAN by 0.2, apart from two sites in Si₃N₄. Where we compared them, HSE06's gaps of such cells lay from about 1.5 eV under measured ones (SiO₂ and AlN) to about 1 over (Nb₂O₅), so whether a level near an edge is in a real film's gap isn't settled.", "check_against_measurements": "In HSE06, eleven vertical levels in amorphous oxides were 0.9 eV from measured absorption, photoemission and detrapping energies (root mean square), which misses our bar of 0.6, though an absorption also has the attraction that these leave out. The error in a change was 1.2 eV, against 2.1 for predicting none. HSE06's thermodynamic levels in two silicate glasses failed against redox potentials in melts: under 80% of pairs were in order, and changes were worse than predicting none. A melt compensates each charge and these cells don't, and the errors follow the defect's charge, by about 1 eV for each unit.", "definitions": "A level is the Fermi level at which two relaxed charges are equal in energy, whatever barrier lies between them. A vertical level keeps the atoms of its first charge, and has no attraction between electron and hole. Each method's edges are its own highest filled and lowest empty levels of the same cell with nothing added. They can be tail states, and they and the film's own traps can lie on the miscoordinated atoms that a fast quench leaves. U is the level at which a charge gains an electron less that at which it loses one. It is given only at sites where every carrier is on or beside the defect, so its mean needn't be the difference of the mean levels. A carrier counts as spread if under about half of it lies in a sphere of 15 atoms' volume. So small a cell can't hold a shallow, hydrogen-like state. A state with no unpaired electron is spin-restricted. Each method has its own state of each charge, which is the lowest that it found, except that one with a spread carrier has to be 0.7 eV lower to count, and one with a carrier trapped elsewhere 0.5 eV. Charges that weren't tried can be lower, as the film itself can trap further carriers. A bond is any contact within 0.45 Å of the covalent radii's sum that no third atom bridges at over 80°. Formation energies have the Fermi level at the method's own valence edge, and exchange atoms with N₂ molecules and O₂ molecules. They leave out what the glass itself gained, where undoing the defect shows a gain. An atom's spin or share is that in its Voronoi cell.", "charges_tried": ["+1", "0", "−1"], "site": "4 of 6", "place_angstrom": [5.17, 3.83, 1.8], "bonds_of_the_O_that_was_there_in_r2scan": "Si at 1.65, Si at 1.66 Å", "the_host_cells_atoms_by_number_of_bonds_in_r2scan": {"La": {"7": 9, "8": 11}, "O": {"2": 6, "3": 37, "4": 27}, "Si": {"4": 20}}, "structure_before_relaxing_made_from_the_r2scan_host": {"lattice_angstrom": [[11.594, 0.433, 0.045], [0.423, 11.785, 0.27], [0.039, 0.266, 11.547]], "positions_angstrom": {"La1": [11.69, 1.93, 10.13], "La2": [5.4, 6.69, 3.81], "La3": [5.54, 3.78, 9.03], "La4": [1.68, 7.11, 2.46], "La5": [2.42, 5.55, 10.55], "La6": [10.77, 10.12, 4.49], "La7": [8.14, 5.8, 6.64], "La8": [7.86, 1.91, 0.59], "La9": [6.94, 9.87, 1.71], "La10": [2.31, 8.51, 5.87], "La11": [8.22, 9.17, 9.61], "La12": [11.23, 7.42, 8.13], "La13": [4.3, 11.31, -0.35], "La14": [8.88, 5.69, 10.52], "La15": [5.72, 9.76, 6.34], "La16": [11.24, 1.86, 6.17], "La17": [9.52, 6.13, 2.95], "La18": [7.69, 0.69, 6.08], "La19": [2.5, 3.75, 3.77], "La20": [3.79, 1.37, 6.9], "O21": [11.83, 5.57, 4.06], "O22": [1.17, 5.06, 8.59], "O23": [5.04, 6.18, 0.65], "O24": [7.42, 1.89, 9.53], "O25": [5.51, 12.78, 9.32], "O26": [6.96, 2.61, 4.5], "O27": [6.04, 2.8, 6.89], "O28": [5.96, 5.86, 8.06], "O29": [0.39, 9.15, 11.38], "O30": [3.55, 8.46, 3.29], "O31": [6.94, 7.68, 5.48], "O32": [5.33, 1.5, 0.43], "O33": [8.02, 8.3, 3.1], "O34": [1.81, 0.94, 11.66], "O35": [9.4, 1.95, 4.73], "O36": [0.67, 3.67, 10.91], "O37": [2.05, 1.39, 5.09], "O38": [0.91, 8.43, 4.11], "O39": [6.08, 4.99, 5.26], "O40": [8.93, 7.01, 8.53], "O41": [1.37, 4.0, 6.07], "O42": [10.89, 7.77, 1.8], "O43": [10.59, 5.49, 6.58], "O44": [0.71, 11.15, 8.43], "O45": [10.34, 11.55, 6.72], "O46": [8.82, 4.54, 4.57], "O47": [3.11, 2.29, 1.72], "O48": [8.54, 3.02, 2.39], "O49": [0.53, 2.5, 1.81], "O50": [6.31, 8.57, 8.31], "O51": [4.29, 7.69, 7.0], "O52": [1.46, 4.9, 1.29], "O53": [5.73, 9.53, 3.85], "O54": [9.49, 2.04, 7.83], "O55": [4.49, 10.74, 1.95], "O56": [4.0, 3.8, 10.99], "O57": [3.32, 5.77, 3.69], "O58": [3.26, 3.56, 8.01], "O59": [9.45, 9.68, 0.51], "O60": [6.91, 4.52, 11.41], "O61": [11.02, 10.83, 2.35], "O62": [8.01, 4.22, 8.55], "O63": [0.96, 11.17, 5.2], "O64": [8.16, 10.04, 5.28], "O65": [7.0, 11.34, 10.95], "O66": [2.44, 0.51, 9.03], "O67": [9.53, 3.19, 10.31], "O68": [7.12, 7.39, 10.9], "O69": [3.52, 10.73, 4.56], "O70": [10.12, 7.74, 10.82], "O71": [5.87, 11.94, 6.24], "O72": [5.31, 8.88, 0.04], "O73": [7.66, 11.35, 8.43], "O74": [1.63, 0.33, 2.7], "O75": [1.45, 7.59, 9.46], "O76": [4.32, 2.97, 4.97], "O77": [2.56, 7.76, 11.76], "O78": [3.18, 10.48, 7.41], "O79": [0.26, 9.03, 6.87], "O80": [9.88, 0.77, 11.46], "O81": [1.09, 6.57, 6.18], "O82": [2.54, 9.91, 10.04], "O83": [10.27, 9.83, 8.85], "O84": [8.49, 11.58, 1.96], "O85": [7.05, 5.7, 2.22], "O86": [4.61, 7.21, 9.77], "O87": [10.37, 4.9, 1.03], "O88": [0.79, 2.45, 7.99], "O89": [9.53, 7.72, 5.08], "Si90": [0.27, 3.86, 0.87], "Si91": [10.62, 8.49, 0.39], "Si92": [7.01, 12.23, 9.6], "Si93": [9.93, 11.14, 1.26], "Si94": [1.67, 3.8, 7.73], "Si95": [8.14, 8.49, 4.73], "Si96": [11.13, 10.62, 7.77], "Si97": [1.75, 8.6, 10.66], "Si98": [2.35, 10.9, 8.71], "Si99": [4.25, 9.9, 3.3], "Si100": [8.48, 3.08, 3.99], "Si101": [5.8, 3.42, 5.39], "Si102": [5.27, 7.3, 8.23], "Si103": [6.13, 5.0, 1.11], "Si104": [5.52, 7.63, 11.11], "Si105": [1.83, 0.02, 4.26], "Si106": [8.7, 2.83, 8.96], "Si107": [11.91, 5.7, 5.68], "Si108": [1.73, 1.4, 1.53], "Si109": [4.41, 2.76, 0.8], "N110": [5.17, 3.83, 1.8]}}, "gap_in_hse06_ev": 5.71, "gap_in_r2scan_ev": 4.49, "levels": [{"charges": "+1/0", "above_valence_edge_in_hse06_ev": 1.76, "below_conduction_edge_in_hse06_ev": 3.95, "above_valence_edge_in_r2scan_ev": 0.66}, {"charges": "0/−1", "above_valence_edge_in_hse06_ev": 1.74, "below_conduction_edge_in_hse06_ev": 3.98, "above_valence_edge_in_r2scan_ev": 1.01}, {"charges": "+1/−1", "above_valence_edge_in_hse06_ev": 1.75, "below_conduction_edge_in_hse06_ev": 3.96, "above_valence_edge_in_r2scan_ev": 0.84}], "vertical_levels": [{"from_charge": "0", "to_charge": "−1", "above_valence_edge_in_hse06_ev": 3.21, "below_conduction_edge_in_hse06_ev": 2.5}, {"from_charge": "−1", "to_charge": "0", "above_valence_edge_in_hse06_ev": 0.37, "below_conduction_edge_in_hse06_ev": 5.34}], "u_by_charge_in_hse06_ev": {"0": -0.02}, "states_in_hse06": [{"charge": "+1", "unpaired_electrons": 0, "carriers": "on or beside the defect", "lowest_of_the_charges_tried_at_fermi_levels": "below 1.75 eV", "formation_energy_in_hse06_ev": 3.44, "formation_energy_in_r2scan_ev": 4.41, "correction_included_in_hse06_ev": 0.12, "bonds_of_the_added_N": "O at 1.47, Si at 1.73, Si at 1.74 Å", "new_bonds_between_anions": ["O57–N110 at 1.47 Å"], "other_minima": [{"uncorrected_energy_over_this_in_hse06_ev": 0.72, "unpaired_electrons": 2, "carriers": "some trapped elsewhere in the film"}], "unpaired_electrons_tried_in_either_method": [0, 2], "starts": {"HSE06": 2, "r²SCAN": 18}, "largest_force_ev_per_angstrom": 0.032, "relaxed_positions_of_atoms_that_moved_over_0.15_angstrom": {"La2": [5.69, 6.69, 3.76], "La19": [2.52, 3.54, 3.84], "O21": [12.16, 5.62, 4.04], "O30": [3.63, 8.14, 3.38], "O31": [7.11, 7.63, 5.48], "O33": [7.89, 8.2, 3.06], "O43": [10.67, 5.61, 6.43], "O55": [4.38, 10.45, 1.9], "O57": [4.2, 4.82, 2.77], "O68": [7.16, 7.32, 10.75], "O69": [3.43, 10.56, 4.47], "O72": [5.48, 8.93, -0.12], "O81": [1.29, 6.55, 6.19], "O85": [7.17, 5.77, 2.09], "O89": [9.68, 7.85, 4.84], "Si99": [4.21, 9.67, 3.28], "Si107": [12.07, 5.73, 5.66], "N110": [5.06, 4.01, 1.91]}}, {"charge": "0", "unpaired_electrons": 1, "carriers": "on or beside the defect", "formation_energy_in_hse06_ev": 5.2, "formation_energy_in_r2scan_ev": 5.07, "bonds_of_the_added_N": "Si at 1.75, Si at 1.76, La at 3.14, La at 3.17 Å", "atoms_with_most_spin": [{"atom": "N110", "spin": 0.86}], "unpaired_electrons_tried_in_either_method": [1], "starts": {"HSE06": 2, "r²SCAN": 13}, "largest_force_ev_per_angstrom": 0.02, "relaxed_positions_of_atoms_that_moved_over_0.15_angstrom": {"La2": [5.37, 6.54, 3.78], "O32": [5.4, 1.59, 0.55], "O53": [5.78, 9.71, 3.81], "N110": [5.07, 4.03, 1.92]}}, {"charge": "−1", "unpaired_electrons": 0, "lowest_of_the_charges_tried_at_fermi_levels": "above 1.75 eV", "formation_energy_in_hse06_ev": 6.94, "formation_energy_in_r2scan_ev": 6.08, "correction_included_in_hse06_ev": 0.12, "bonds_of_the_added_N": "Si at 1.68, Si at 1.68, La at 3.03, La at 3.17 Å", "unpaired_electrons_tried_in_either_method": [0], "starts": {"HSE06": 1, "r²SCAN": 9}, "largest_force_ev_per_angstrom": 0.031, "relaxed_positions_of_atoms_that_moved_over_0.15_angstrom": {"La2": [5.39, 6.35, 3.7], "La8": [7.78, 2.04, 0.7], "La15": [5.64, 9.64, 6.2], "O22": [1.32, 5.08, 8.54], "O30": [3.8, 8.35, 3.46], "O31": [6.84, 7.63, 5.29], "O35": [9.39, 2.06, 4.97], "O38": [1.04, 8.5, 4.05], "O48": [8.67, 2.97, 2.51], "O53": [5.79, 9.93, 3.77], "O54": [9.77, 2.0, 8.19], "O55": [4.24, 10.61, 1.86], "O61": [10.9, 10.95, 2.47], "O67": [9.47, 3.32, 10.46], "O70": [10.0, 7.82, 10.95], "O71": [5.87, 11.8, 6.33], "O73": [7.77, 11.44, 8.47], "O78": [3.13, 10.33, 7.4], "O85": [7.19, 5.75, 2.03]}}]}